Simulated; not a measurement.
{"formula": "TiGa3", "space_group": "I4/mmm", "property": "orbital make-up of the electronic states", "method": {"name": "r²SCAN, with Löwdin's projections of the states", "program": "our DFT code", "known_error": "In our tests on 61 crystals, our DFT code and VASP agreed within 0.05 eV on a centre and 1 point on a share nine times in ten, but another choice of orbitals often changes a share by 10 to 60% of itself, and typically moves a centre by 0.1 eV, or by 0.3 for an early metal's d and 0.7 for a metal's p."}, "notes": ["Our DFT code projects the states on free atoms' orbitals, made orthogonal by Löwdin's method, and our own script averages over energy, so counts and shares are approximate.", "A shell's centre is the mean energy of the middle 80% of its filled states, over all its element's atoms, and its marks are the means around their 10% and 90% points. Its count includes its share of the bonds, so a formally empty shell has one too.", "Energies are from the Fermi level, and states are counted down to −17 eV. A shell may have gaps between its marks, so its centre is a mean and needn't be a level. Weight in a distant band can pull a mark far out, and the centre too.", "Densities of states are of both spins, and are converged to about 5%, except beside narrow peaks and in dips. Those at the Fermi level are averaged over about 0.1 eV, so beside a steep edge they take in its tail.", "The rest of the states lies in shells that aren't named, such as most elements' outer s, or in no orbital, as between the atoms. Most metals' empty p shells aren't projected on, so their neighbours' counts and shares take in part of that weight.", "The remaining notes are on the crystal's structure and ground state.", "A crystal with this formula and space group has been made, but this one began from another, predicted structure, and needn't have the same arrangement of atoms."], "structure": {"cell": {"a": 3.82, "c": 16.843}, "sites": [["Ti", "4e", 0, 0, 0.1189], ["Ga", "4c", 0, 0.5, 0], ["Ga", "4d", 0, 0.5, 0.25], ["Ga", "4e", 0, 0, 0.3768]], "relaxed_in": "r²SCAN", "starting_structure": "a guess, made by putting other elements into another crystal's structure, and relaxing or resizing it with learned potentials"}, "values": {"filled_shells": {"Ti 3d": {"electrons_per_atom": 3.1, "centre_eV": -2.01, "lower_mark_eV": -5.5, "upper_mark_eV": -0.5}, "Ga 4s": {"electrons_per_atom": 1.0, "centre_eV": -6.8, "lower_mark_eV": -10.9, "upper_mark_eV": -2.4}, "Ga 4p": {"electrons_per_atom": 2.1, "centre_eV": -4.37, "lower_mark_eV": -9.5, "upper_mark_eV": -1.3}}, "states_at_the_fermi_level_per_eV_per_atom": 0.27, "mean_states_per_eV_per_atom_in_ranges_from_the_fermi_level": {"−1.5 to 0 eV": 0.39, "−0.3 to 0 eV": 0.25, "0 to 0.3 eV": 0.26, "0 to 1.5 eV": 0.63}, "shares_at_the_fermi_level_percent": {"Ti 3d": 68, "Ga 4p": 24, "Ga 4s": 5, "the rest": 3}, "states_at_the_fermi_level_per_eV_per_atom_of_its_element": {"Ti 3d": 0.72, "Ga 4s": 0.019, "Ga 4p": 0.087}}, "ground_state": {"method": "r²SCAN", "program": "our DFT code", "energy_above_hull_meV_per_atom": 5, "magnetic_order": "none"}, "notes_on_the_results": {"notes": ["Within 1.5 eV of the Fermi level the density of states, per eV and atom and averaged over about 0.1 eV, is highest (1.33) at the upper end of that range. Within 1.5 eV of the Fermi level it is lowest (0.24) at −0.25 eV.", "The remaining notes are on the crystal's structure and ground state.", "The crystal lies 5 meV per atom above another structure of this formula, a measured one (COD 1533859) in space group I4/mmm too but with its atoms arranged differently."]}, "run_times": {"this_property": ["Our DFT code, r²SCAN single point with density of states (8 atoms, 10×10×10 k-mesh, 18×18×18 k-mesh for the density of states): 36 s on 16 vCPUs (Intel Xeon)."]}}